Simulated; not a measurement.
{"formula": "Ba3Ta2Se9", "space_group": "P2_1/c", "property": "relaxed structure and ground state", "method": {"name": "LDA", "program": "dft", "in_general": "The crystal is relaxed with density functional theory in a plane-wave PAW code, using LDA, the local density approximation, with spin. DFT starts from a learned potential's guess (PET-MAD or PET-OMat) where that lies near the starting structure, and from the starting structure too where the guess goes far. A few collinear magnetic orders are tried wherever a moment survives, and the relaxation keeps the starting symmetry unless such an order lowers it. All this is at 0 K, for perfectly ordered crystals, without zero-point energy, spin–orbit coupling, a Hubbard U or long-range dispersion forces.", "caveats": ["Its PAW files were made for PBE, and in tests two programs' LDA formation energies typically differed by 0.01 eV per atom, and by 0.02 in oxides."]}, "values": {"volume_Å3_per_atom": 26.5, "density_g_per_cm3": 6.64, "formation_energy_eV_per_atom": -1.299, "band_gap_eV": 0.99, "least_direct_gap_eV": 0.99, "magnetic_order": "none"}, "structure": {"cell": {"a": 7.157, "b": 12.136, "c": 17.234, "beta": 97.48}, "sites": [["Ba", "4e", 0.2365, 0.0897, 0.083], ["Ba", "4e", 0.2508, 0.0631, 0.4184], ["Ba", "4e", 0.2563, 0.7478, 0.7479], ["Ta", "4e", 0.215, 0.0629, 0.8502], ["Ta", "4e", 0.276, 0.0654, 0.6531], ["Se", "4e", 0.0007, 0.0247, 0.2534], ["Se", "4e", 0.0174, 0.652, 0.5814], ["Se", "4e", 0.0017, 0.1928, 0.616], ["Se", "4e", 0.1963, 0.5887, 0.0683], ["Se", "4e", 0.2401, 0.2315, 0.7528], ["Se", "4e", 0.3181, 0.5807, 0.4398], ["Se", "4e", 0.4644, 0.2109, 0.8819], ["Se", "4e", 0.5039, 0.5132, 0.2582], ["Se", "4e", 0.4911, 0.1635, 0.5803]], "relaxed_in": "LDA", "starting_structure": "a measured one from the Crystallography Open Database", "before_relaxation": {"space_group": "P2_1/c", "cell": {"a": 7.358, "b": 12.374, "c": 17.593, "beta": 97.36}, "sites": [["Ba", "4e", 0.2377, 0.0887, 0.084], ["Ba", "4e", 0.2449, 0.0703, 0.4203], ["Ba", "4e", 0.246, 0.7416, 0.7472], ["Ta", "4e", 0.2196, 0.0565, 0.8505], ["Ta", "4e", 0.2747, 0.0656, 0.6539], ["Se", "4e", 0.0017, 0.025, 0.2511], ["Se", "4e", 0.0022, 0.6521, 0.582], ["Se", "4e", 0.0106, 0.1902, 0.6153], ["Se", "4e", 0.2022, 0.5868, 0.0711], ["Se", "4e", 0.256, 0.2295, 0.7588], ["Se", "4e", 0.3127, 0.5838, 0.4398], ["Se", "4e", 0.4675, 0.2045, 0.8821], ["Se", "4e", 0.4916, 0.5177, 0.2596], ["Se", "4e", 0.4952, 0.1578, 0.585]]}}, "measured": ["Measured at an unlisted temperature: a = 7.358 Å, b = 12.374 Å, c = 17.593 Å and β = 97.36° (Chung and Lee, Inorganic Chemistry, 2013; COD 4337480). The relaxed volume is 6.6% smaller. In the measured cell, the relaxed fractional coordinates put every atom within 0.15 Å of its measured place. One Se atom's nearest Se in the measured crystal lies at 2.95 Å, and in the relaxed one those two lie 2.76 Å apart. Either the calculation or the measurement may be at fault, since published coordinates are often much less sure than the cell."], "notes_on_the_results": {"notes": ["Relaxed Ba₃Ta₂Se₉: space group P2_1/c, 56 atoms in the primitive cell, 26.50 Å³ per atom, 6.64 g/cm³", "Neighbours: Ba1 has 10 Se at 3.22 to 3.94 Å [2 more Se at 4.23 to 4.28 Å]. Ba2 has 11 Se at 3.19 to 3.95 Å [1 more Se at 4.34 Å]. Ba3 has 12 Se at 3.22 to 3.88 Å [distorted BaSe₁₂ anticuboctahedron]. Ta1 and Ta2 have 6 Se at 2.38 to 2.92 Å [TaSe₆ octahedron, uneven bonds, angles 59 to 106°]. Se1 and Se8 have 2 Ta (1 at 2.45 to 2.47 and 1 at 2.92 Å) and 4 Ba at 3.19 to 3.79 Å. Se2 has 1 Ta at 2.42 Å and 4 Ba (3 at 3.25 to 3.35 and 1 at 3.95 Å). Se3 has 1 Ta at 2.51 Å, 1 Se at 2.76 Å (Ta–Se–Se 61°) and 3 Ba (1 at 3.22, 1 at 3.24 and 1 at 3.60 Å). Se4 and Se6 have 1 Ta at 2.38 to 2.40 Å and 4 Ba (2 at 3.24 to 3.33 and 2 at 3.65 to 3.95 Å). Se5 has 2 Se at 2.58 and 2.76 Å, 2 Ta at 2.67 and 2.68 Å and 4 Ba at 3.56 to 3.78 Å. Se7 has 1 Ta at 2.54 Å, 1 Se at 2.58 Å (Ta–Se–Se 63°) and 2 Ba at 3.22 and 3.24 Å. Se9 has 1 Ta at 2.42 Å and 4 Ba (2 at 3.31, 1 at 3.42 and 1 at 3.51 Å). The shortest Ta–Ta distance is 3.48 Å.", "DFT ends in this structure both from the starting structure and from a learned potential's guess.", "Formation energy: −1.299 eV per atom, from bcc Ba (space group Im-3m), bcc Ta (space group Im-3m) and trigonal Se (space group P3_121).", "Magnetism: no moments survive from a start with parallel spins.", "Band gap (LDA): 0.99 eV, direct, at Γ."]}, "run_times": {"this_calculation": ["The learned potential PET-MAD, first guess at the structure, which DFT may not use (56 atoms): 14 s on 4 vCPUs (AMD EPYC).", "LDA single point, 5 runs (56 atoms): from 37 s (36 k-points) to 4.5 min (32 k-points) on 16 vCPUs, summing to 7.9 min.", "LDA relaxation, 4 runs (56 atoms): from 44 s (16 k-points, 2 steps) to 1.9 min (8 k-points, 10 steps) on 16 vCPUs (Intel Xeon), summing to 5.0 min.", "LDA single point with band energies, 3 runs (56 atoms, 20 k-points): from 39 s (bands at 6 k-points) to 2.6 min (bands at 62 k-points) on 16 vCPUs (Intel Xeon), summing to 3.9 min.", "Together these used 4.5 vCPU-hours."]}}